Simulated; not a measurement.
{"formula": "Hf6NiTe2", "space_group": "P-62m", "property": "electric field gradients and quadrupole couplings", "method": {"name": "r²SCAN", "program": "dft", "known_error": "In our tests on 74 crystals, 83 quadrupole couplings of various elements lay typically 10% from the measured ones, and within 25% four times in five, though small ones can be far off."}, "notes": ["The gradients are for atoms at rest. Vzz is the tensor's principal value of largest size. A coupling is the size of eQVzz/h, for the isotope's tabulated quadrupole moment Q (Stone, IAEA, INDC(NDS)-0833, 2021). A site's number counts its element's sites in the structure's order.", "Spin–orbit coupling is left out, which can move the gradients at and beside Hf and Te. In our tests it moved some heavy elements' by next to nothing, and Bi's in Bi₂Se₃ by over half."], "caution": "Some of these results are doubtful; see the notes after them.", "values": {"sites": {"Hf1": {"Vzz_1e21_V_per_m2": -22.0, "asymmetry": 0.74, "Vzz_axis": "at right angles to c (towards a neighbouring Ni)", "isotope": "177Hf", "quadrupole_coupling_size_MHz": 1789, "highest_NQR_line_MHz": 361}, "Hf2": {"Vzz_1e21_V_per_m2": -11.6, "asymmetry": 0.67, "Vzz_axis": "along c", "isotope": "177Hf", "quadrupole_coupling_size_MHz": 949, "highest_NQR_line_MHz": 194}, "Ni": {"Vzz_1e21_V_per_m2": null}, "Te": {"Vzz_1e21_V_per_m2": -6.86, "asymmetry": 0.0}}}, "structure": {"cell": {"a": 7.609, "c": 3.662}, "sites": [["Hf", "3f", 0.4029, 0, 0], ["Hf", "3g", 0.7628, 0, 0.5], ["Ni", "1a", 0, 0, 0], ["Te", "2d", "1/3", "2/3", 0.5]], "relaxed_in": "r²SCAN", "starting_structure": "a calculated one from the Alexandria database"}, "ground_state": {"method": "r²SCAN", "program": "dft", "energy_above_hull_meV_per_atom": 0, "magnetic_order": "none"}, "notes_on_the_results": {"notes": ["In 10²¹ V/m², Vzz comes out as +0.32 (asymmetry 0.00) at Ni. That isn't given as a value, since it changes much with the k-points.", "At Te, a coarser mesh of k-points may change the gradient by up to a quarter, or by 0.04 × 10²¹ V/m² where it is small."]}, "run_times": {"this_property": ["r²SCAN single point with electric field gradients (9 atoms, 2,662 k-points): 76 s on 16 vCPUs (Intel Xeon).", "r²SCAN single point with electric field gradients (9 atoms, 1,377 k-points): 2.4 min on 4 vCPUs (Intel Xeon).", "Together these used 30 vCPU-minutes."]}}